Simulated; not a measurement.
{"formula": "ZnIn2Te4", "space_group": "I-4", "property": "relaxed structure and ground state", "method": {"name": "MS2", "program": "VASP 6.6.1", "in_general": "The crystal is relaxed with density functional theory in VASP, a plane-wave PAW code, using MS2, a meta-GGA functional, with spin. DFT starts from a learned potential's guess (PET-MAD or PET-OMat) where that lies near the starting structure, and from the starting structure too where the guess goes far. A few collinear magnetic orders are tried wherever a moment survives, and the relaxation keeps the starting symmetry unless such an order lowers it. All this is at 0 K, for perfectly ordered crystals, without zero-point energy, spin–orbit coupling, a Hubbard U or long-range dispersion forces. VASP gives the energies, forces and stresses, and our own optimiser moves the atoms and the cell, with the stress corrected for the finite cutoff. In our tests, runs on one structure settled in states up to 0.17 eV per atom apart, and volumes were up to 8% too small.", "caveats": ["Spin–orbit coupling, which is left out, may narrow this gap. In our tests on 257 tellurides, pooled over methods from PBE and r²SCAN to hybrids and G₀W₀, it took 0.2 eV off the gap in the median, and up to 0.6."]}, "structure": {"cell": {"a": 6.158, "c": 12.387}, "sites": [["Zn", "2a", 0, 0, 0], ["In", "2b", 0, 0, 0.5], ["In", "2c", 0, 0.5, 0.25], ["Te", "8g", 0.2141, 0.2627, 0.8687]], "relaxed_in": "MS2", "starting_structure": "a calculated one from the Materials Project", "before_relaxation": {"space_group": "I-4", "cell": {"a": 6.209, "c": 12.495}, "sites": [["Zn", "2a", 0, 0, 0], ["In", "2b", 0, 0, 0.5], ["In", "2c", 0, 0.5, 0.25], ["Te", "8g", 0.2169, 0.2617, 0.8691]]}}, "values": {"volume_Å3_per_atom": 33.55, "density_g_per_cm3": 5.69, "formation_energy_eV_per_atom": -0.348, "band_gap_eV": 1.21, "least_direct_gap_eV": 1.21, "magnetic_order": "none"}, "notes_on_the_results": {"notes": ["Relaxed ZnIn₂Te₄: space group I-4, 7 atoms in the primitive cell, 33.55 Å³ per atom, 5.69 g/cm³", "Neighbours: Zn has 4 Te at 2.65 Å [ZnTe₄ tetrahedron, angles 104 to 112°]. In1 has 4 Te at 2.81 Å [InTe₄ tetrahedron]. In2 has 4 Te at 2.81 Å [InTe₄ tetrahedron, angles 106 to 117°]. Te has 1 Zn at 2.65 Å and 2 In at 2.81 Å.", "Formation energy: −0.348 eV per atom, from hcp Zn (space group P6_3/mmc), tetragonal In (space group I4/mmm) and trigonal Te (space group P3_121).", "Magnetism: no moments survive from a start with parallel spins.", "Band gap (MS2): 1.21 eV, direct, at Γ. Spin–orbit coupling, which is left out, may narrow this gap. In our tests on 257 tellurides, pooled over methods from PBE and r²SCAN to hybrids and G₀W₀, it took 0.2 eV off the gap in the median, and up to 0.6."]}, "run_times": {"this_calculation": ["VASP, MS2 single point, 2 runs (7 atoms): 3.4 min (3×3×3 k-mesh, spin-polarised, light settings) and 3.6 min (5×5×5 k-mesh) on 4 vCPUs.", "The learned potential PET-OMat, finite-difference Hessian to precondition DFT's relaxation (7 atoms): 7 s on 4 vCPUs (Intel Xeon).", "VASP, MS2 relaxation (7 atoms, 3×3×3 k-mesh, 3 steps): 5.0 min on 16 vCPUs (AMD EPYC).", "VASP, MS2 single point with band energies (7 atoms, 36 k-points, bands at 80 k-points): 4.6 min on 16 vCPUs (AMD EPYC).", "Together these used 3.0 vCPU-hours."]}}